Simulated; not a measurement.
{"formula": "C10H14GeN6O4", "space_group": "C2/c", "property": "relaxed structure and formation energy", "method": {"name": "r²SCAN+rVV10", "program": "dft", "known_error": "On molecular and organic crystals with hydrogen in our tests, none with a Hubbard U, it put 14 formation energies 0.1 eV per atom below their measured enthalpies, and made volumes 5% too small, on average. Its competing phases and elements may have used any of our builds. Put on one zero, their energies agreed within 0.13 meV per atom in nine of ten, but about one magnetic run in fifty ended in another state."}, "notes": ["The hull is built from a list of measured and predicted phases of these elements, in the same method. Most of those were relaxed by a learned potential and then loosely by DFT, which in a few left the potential's cell as it was.", "The formation energy leaves out zero-point energy, which matters with so much hydrogen.", "The cohesive energy is relative to free atoms, and not to free molecules.", "An organic compound can lie far above the hull and still keep, since its bonds change only over high barriers.", "The groups are judged by their atoms' distances, and leave out bonds to metals.", "A label such as C1 counts that element's sites, in the structure's order.", "Our list of phases has no other structure of this formula, so none was compared.", "r²SCAN makes azides too stable beside N₂. In our tests without dispersion, 11 metal azides all came out below their measured formation enthalpies (Gray and Waddington, 1956, Proc. R. Soc. Lond. A 235, 106), by 0.5 to 1.1 eV for each N₃ group. So an azide can seem stable though the real one would release energy by giving off N₂.", "In a crystal of molecules, the gap in r²SCAN+rVV10 was typically 35 to 45% narrower than by G₀W₀ in our tests."], "values": {"formation_energy_eV_per_atom": -0.21, "energy_above_hull_meV_per_atom": 299, "cohesive_energy_eV_per_atom": 4.61, "band_gap_eV": 3.08, "gap_is_direct": false, "least_direct_gap_eV": 3.13, "density_g_per_cm3": 1.7, "volume_Å3_per_atom": 9.88, "magnetic_order": "none", "covalent_groups_of_non_metals_per_formula_unit": {"C5H7O2": 2, "N3": 2}, "dimensions_of_bonding": 0, "is_polar": false, "nearest_neighbours_Å": {"C–H": 1.08, "N–N": 1.14, "C–O": 1.29, "Ge–O": 1.9}, "neighbours": {"Ge": "4 O (2 at 1.90 and 2 at 1.92 Å) and 2 N at 1.93 Å [GeO₄N₂ octahedron, angles 86 to 93°]", "C1 and C3": "3 H at 1.09 to 1.10 Å and 1 C at 1.49 Å", "C2 and C4": "1 O at 1.29 Å and 2 C at 1.39 to 1.49 Å", "C5": "1 H at 1.08 Å and 2 C at 1.39 Å (C–C–C 124°)", "O1 and O2": "1 C at 1.29 Å and 1 Ge at 1.90 to 1.92 Å (C–O–Ge 126°)", "N1": "1 N at 1.21 Å and 1 Ge at 1.93 Å (N–N–Ge 116°)", "N2": "2 N at 1.14 and 1.21 Å (177° apart)", "N3": "1 N at 1.14 Å", "H1, H2, H3, H4, H5, H6 and H7": "1 C at 1.08 to 1.10 Å"}, "lowest_mixture_of_other_formulas": [{"formula": "NH4CH2O2N", "space_group": "Ibam", "share_of_atoms": 0.314, "formation_energy_eV_per_atom": -0.731, "structure_is_from": "the Materials Project"}, {"formula": "NH3", "space_group": "P2_13", "share_of_atoms": 0.229, "formation_energy_eV_per_atom": -0.365, "structure_is_from": "the Materials Project"}, {"formula": "C", "share_of_atoms": 0.229}, {"formula": "C3H6N6", "space_group": "P2_1/c", "share_of_atoms": 0.143, "formation_energy_eV_per_atom": -0.23}, {"formula": "GeO2", "space_group": "P4_2/mnm", "share_of_atoms": 0.086, "formation_energy_eV_per_atom": -1.903, "structure_is_from": "the Materials Project"}], "energy_above_that_mixture_meV_per_atom": 299}, "structure": {"cell": {"a": 9.277, "b": 12.392, "c": 12.044, "beta": 92.37}, "sites": [["Ge", "4e", 0, 0.2248, 0.25], ["C", "8f", 0.0916, 0.3398, 0.6048], ["C", "8f", 0.1599, 0.0485, 0.1631], ["C", "8f", 0.1616, 0.0435, 0.5841], ["C", "8f", 0.2203, 0.3524, 0.6815], ["C", "8f", 0.2297, 0.4382, 0.7559], ["O", "8f", 0.0515, 0.1127, 0.1496], ["O", "8f", 0.1838, 0.2227, 0.3258], ["N", "8f", 0.0592, 0.3344, 0.147], ["N", "8f", 0.1839, 0.3311, 0.1216], ["N", "8f", 0.1991, 0.1668, 0.9043], ["H", "8f", 0.0141, 0.2857, 0.6425], ["H", "8f", 0.0378, 0.4168, 0.5891], ["H", "8f", 0.0616, 0.0896, 0.5898], ["H", "8f", 0.1208, 0.3027, 0.5269], ["H", "8f", 0.1433, 0.4969, 0.7527], ["H", "8f", 0.1614, 0.0122, 0.4992], ["H", "8f", 0.254, 0.0959, 0.6002]], "relaxed_in": "r²SCAN+rVV10", "before_relaxation": {"source": "a measured one from the Crystallography Open Database", "space_group": "C2/c", "cell": {"a": 9.199, "b": 12.632, "c": 12.532, "beta": 93.7}, "sites": [["Ge", "4e", 0, 0.229, 0.25], ["C", "8f", 0.0924, 0.3374, 0.5994], ["C", "8f", 0.1633, 0.0551, 0.1703], ["C", "8f", 0.165, 0.0341, 0.5925], ["C", "8f", 0.2189, 0.3489, 0.6778], ["C", "8f", 0.2283, 0.4316, 0.7493], ["O", "8f", 0.0533, 0.119, 0.1547], ["O", "8f", 0.1843, 0.2259, 0.3257], ["N", "8f", 0.0585, 0.3367, 0.1518], ["N", "8f", 0.1752, 0.3319, 0.1255], ["N", "8f", 0.205, 0.165, 0.9034], ["H", "8f", 0.0229, 0.2879, 0.6313], ["H", "8f", 0.0353, 0.3946, 0.5896], ["H", "8f", 0.0735, 0.0716, 0.5893], ["H", "8f", 0.1169, 0.3142, 0.5359], ["H", "8f", 0.1686, 0.4733, 0.7447], ["H", "8f", 0.1819, 0.0011, 0.5187], ["H", "8f", 0.2436, 0.0831, 0.6097]]}}, "measured": ["Measured at an unlisted temperature: a = 9.199 Å, b = 12.632 Å, c = 12.532 Å and β = 93.70° (Marsh, Acta Crystallographica B, 2004; COD 2102403). The relaxed volume is 4.8% smaller. In the measured cell, the relaxed fractional coordinates put every atom but H within 0.16 Å of its measured place, and every H within 0.40 Å. A measured place of H is often rough, above all where it was found with X-rays, which hardly see H and put it too near the atom that it is bonded to. One N atom's nearest N in the measured crystal lies at 1.14 Å, and in the relaxed one those two lie 1.21 Å apart. Either the calculation or the measurement may be at fault, since published coordinates are often much less sure than the cell."], "notes_on_the_results": {"notes": ["DFT reaches this structure both by itself and after a learned potential has taken the relaxation's first steps. No distortion of lower symmetry was looked for, except any that an order of spins or orbitals brings, so the crystal may be unstable against one.", "The strongest bonds, judged by their lengths, form separate GeC₁₀O₄N₆H₁₄ groups, and the shortest contact between those is H–H at 2.33 Å. Between atoms other than H it is N–N at 3.21 Å.", "The formation energy is relative to diamond Ge, graphite, O₂ molecules, N₂ molecules and H₂ molecules.", "No moments survive from a start with parallel spins.", "The band gap is indirect, from the zone-boundary point k = (0, 1, 0) to a point near k = (0.42, 0, 0.11). The least direct gap lies at a point near k = (0.35, 0.11, 0.18). Here k is in the reciprocal axes of the conventional cell."]}, "run_times": {"relaxation_and_ground_state": ["The learned potential PET-MAD, first guess at the structure, which DFT may not use (70 atoms): 35 s on 4 vCPUs (AMD EPYC).", "r²SCAN+rVV10 single point, 2 runs (70 atoms, 18 k-points, spin-polarised): 10 s each on 16 vCPUs (AMD EPYC).", "r²SCAN+rVV10 relaxation, 5 runs (70 atoms): from 8 s (18 k-points, 2 steps) to 38 s (18 k-points, 16 steps) on 16 vCPUs (AMD EPYC), summing to 1.8 min.", "r²SCAN+rVV10 single point with band energies, 3 runs (70 atoms, 18 k-points): from 10 s (bands at 15 k-points) to 41 s (bands at 40 k-points) on 16 vCPUs, summing to 69 s.", "Together these used 55 vCPU-minutes."]}}